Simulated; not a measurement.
{"formula": "HgS", "space_group": "F-43m", "property": "point defect", "of": {"defect": "S vacancy"}, "method": {"name": "HSE06 supercell at one k-point, with the atoms held where r²SCAN+rVV10 left them after a search in PBEsol, and corrected for its size", "program": "VASP 6.6.1, with our DFT code for the band gap and the permittivities, and pydefect 0.10.1 for the correction", "known_error": "Seven anion vacancies' levels were 0.5 eV from measured ones on average; those tests had no host whose gap r²SCAN closes."}, "notes": ["A shallow level's depth isn't the hybrid's own, since the model takes its mass and permittivity from the study in r²SCAN.", "The remaining notes are on the crystal's structure and ground state.", "A real form can lie above another if it is made at high pressure or temperature. DFT can also misrank two forms, as r²SCAN puts rutile above anatase, and hcp Co above bcc."], "caution": "Some of these results are doubtful; see the notes after them.", "values": {"host_band_gap_eV": 0.39, "stable_charges": [2, 1, 0], "further_charges_may_be_stable": true, "transition_levels": [{"charges": "+2/+1", "above_valence_band_eV": 0.38, "below_conduction_band_eV": 0.01, "kind": "shallow donor"}, {"charges": "+1/0", "above_valence_band_eV": 0.39, "below_conduction_band_eV": 0.0, "kind": "shallow donor"}]}, "structure": {"cell": {"a": 5.895}, "sites": [["Hg", "4a", 0, 0, 0], ["S", "4c", 0.25, 0.25, 0.25]], "relaxed_in": "r²SCAN+rVV10", "starting_structure": "a measured one from the Crystallography Open Database"}, "ground_state": {"method": "r²SCAN+rVV10", "program": "our DFT code", "energy_above_hull_meV_per_atom": 42, "magnetic_order": "none"}, "notes_on_the_results": {"notes": ["Charges from +2 to 0 were calculated, in a supercell of 54 atoms whose images lie 12.5 Å apart. There, at one mean-value k-point, away from Γ, VASP relaxed seven defect structures with PBEsol, and then, with r²SCAN+rVV10, the best at each charge that the defect held. A relaxation stops, often at its first step in the second functional, once it is predicted to gain under 4 meV more in the first or 8 meV in the second, and that gain is counted. One that runs out of steps may have up to 50 meV left. The size correction (after Kumagai and Oba) uses a static permittivity of 18.9, from our DFT code's perturbation theory with r²SCAN. That functional gives this crystal next to no gap, so the permittivity is a rough one, from a coarse k-mesh that avoids the points of high symmetry, and with the response to a field in HSE06.", "VASP then ran HSE06 on three of the defect's structures and on the perfect cell, with the atoms held. Those are the states that were stable in r²SCAN or might become so, and the hybrid hasn't tested any other charge. The valence-band top is the perfect cell's highest level, moved by r²SCAN's step from its k-point to the true top, and the gap of 0.4 eV is HSE06's by our DFT code. Spin–orbit coupling is left out, and may narrow that gap by up to a few tenths of an eV.", "As the Fermi level rises through the gap, the defect's charge goes from +2 to +1, then 0. (+2/+1) is shallow: no deeper state of its electron was found, and a hydrogen-like model with a calculated band mass of 0.078 free-electron masses binds it by roughly 0.012 eV. (+1/0) is shallow: no deeper state of its electron was found, and a hydrogen-like model with a calculated band mass of 0.078 free-electron masses binds it by under 0.01 eV. No negative state was found to be stable in the gap.", "Counting from the valence-band top, the study from r²SCAN+rVV10's energies, in the same gap, has (+2/+1) shallow, about 0.012 eV from the conduction-band bottom by a hydrogen-like model; (+1/0) shallow, under 0.01 eV from the conduction-band bottom by a hydrogen-like model.", "At a charge of +2, its 4 nearest Hg (at first 2.55 Å away) move about 0.6 Å outwards.", "In HSE06 some of the charge is in a band at a charge of +1, so that state is left out.", "No run was made at a negative charge, since the search stops where PBEsol shows no level of the defect's own for more electrons, so such a state isn't ruled out.", "These further numbers aren't settled. A state at a charge of +1 isn't counted, since some of the charge is in a band. If it is counted, then by HSE06's own states, at +2, +1 and 0, (+2/+1) lies 1.01 eV inside the conduction band. The energy of so spread an electron depends on the cell. At its one k-point, the perfect crystal's lowest empty level lies 1.36 eV above the conduction-band bottom, and the electron gains up to 0.09 eV by exchange with itself.", "With so narrow a gap in r²SCAN the bands are far from parabolic, so the band mass is rough, and so is a shallow level's depth.", "In r²SCAN+rVV10 the crystal's bands meet or nearly do, so its step to the valence-band top is rough.", "The remaining notes are on the crystal's structure and ground state.", "The crystal lies 42 meV per atom above another structure of this formula, a measured one (COD 9012082) in space group P3_221.", "The ground state's bands, in r²SCAN+rVV10, touch or overlap only slightly, and that functional can close a real gap."]}, "run_times": {"this_property": ["Our DFT code, r²SCAN single point, 2 runs (2 atoms): 3 s (6×6×6 k-mesh) and 6 s (16×16×16 k-mesh) on 4 vCPUs (AMD EPYC).", "Our DFT code, r²SCAN single point with band energies, 4 runs (2 atoms): from 3 s (1,024 k-points, bands at 2 k-points) to 8 s (1,024 k-points, bands at 413 k-points) on 4 vCPUs (AMD EPYC), summing to 21 s.", "Our DFT code, HSE06 single point (2 atoms, 7×7×7 k-mesh): 6 s on 16 vCPUs (AMD EPYC).", "Our DFT code, HSE06 single point with band energies, 2 runs (2 atoms, 7×7×7 k-mesh, bands at 2 k-points): 10 to 11 s each on 16 vCPUs (AMD EPYC).", "Our DFT code, r²SCAN DFPT permittivity and Born charges with their ground state, stopped by an error (2 atoms, 6×6×6 k-mesh): 4 s on 16 vCPUs (AMD EPYC).", "Our DFT code, HSE06 DFPT permittivity and Born charges with their ground state (2 atoms, 6×6×6 k-mesh): 3.8 min on 16 vCPUs (AMD EPYC).", "Our DFT code, r²SCAN DFPT Γ-point phonons with their ground state (2 atoms, 6×6×6 k-mesh): 19 s on 4 vCPUs (AMD EPYC).", "pydefect, finite-size charge corrections, 7 runs: 2 to 3 s each on 4 vCPUs, summing to 19 s.", "Its runs, timed or not, include those on the perfect crystal, and the semilocal search for the defect's structures."]}}